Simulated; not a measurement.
{"formula": "Bi6GeTe10", "space_group": "R-3m", "property": "lattice thermal conductivity", "of": {"temperature_K": 300}, "method": {"name": "the phonons' Boltzmann equation with three-phonon, four-phonon and isotope scattering, and wave-like tunnelling between branches, on forces from r²SCAN+rVV10", "program": "The DFT code, phono3py 4.13 and FourPhonon 1.3, with our own scripts for the force constants", "known_error": "Our test against measurement left out runs that failed such a check."}, "notes": ["The crystal is taken as perfectly ordered, and any mixing of its elements on one kind of site, as in a solid solution, would usually lower the conductivity, and greatly if their masses differ widely.", "An element's sites are numbered in the order in which the structure lists them.", "Wavevectors q are in the reciprocal axes of the conventional cell.", "The vibrations are calculated without spin–orbit coupling, which can shift them with such heavy atoms.", "The remaining notes are on the crystal's structure and ground state.", "Without spin–orbit coupling, the gap in r²SCAN+rVV10 of a compound of Pb, Bi or Po can be far wider than the real one, as it is in PbTe and Bi₂Te₃.", "With spin–orbit coupling a gap in r²SCAN+rVV10 is usually too narrow, so it needn't be nearer the real one than the gap without."], "caution": "Some of these results are doubtful; see the notes after them.", "values": {"conductivity_W_per_m_K": null}, "structure": {"cell": {"a": 4.37, "c": 104.721}, "sites": [["Ge", "3a", 0, 0, 0], ["Bi", "6c", 0, 0, 0.2365], ["Bi", "6c", 0, 0, 0.2979], ["Bi", "6c", 0, 0, 0.4693], ["Te", "6c", 0, 0, 0.0519], ["Te", "6c", 0, 0, 0.1164], ["Te", "6c", 0, 0, 0.1809], ["Te", "6c", 0, 0, 0.349], ["Te", "6c", 0, 0, 0.4137]], "relaxed_in": "r²SCAN+rVV10", "starting_structure": "a guess, made by putting other elements into a known structure and scaling its cell"}, "ground_state": {"method": "r²SCAN+rVV10", "program": "dft", "energy_above_hull_meV_per_atom": 7, "magnetic_order": "none"}, "notes_on_the_results": {"notes": ["Those differ slightly, which adds to the error of any difference between the runs, and can by itself fail a check.", "The conductivity isn't settled, since much of the heat would pass by tunnelling between modes, which this method overestimates in a crystal of weakly bound layers, chains or molecules.", "The solution itself came to 0.82 W/(m K), as a mean over directions. That and the figures below may be far off, and count as no values. The force constants were fitted to the forces in 82 randomly displaced supercells, with Born charges found by perturbation theory with r²SCAN.", "By direction, the solution came to 0.99 W/(m K) in the plane of a and b, and 0.48 along c. The lowest isn't settled, since much of it is tunnelling between modes, which this method overestimates across weakly bound layers or chains.", "The heat capacity is 1.20 MJ/(m³ K). In displacements as large as classical thermal motion's, the cubic forces are 22% of the harmonic ones. The strongest bonds set that figure, which says little of a loosely held atom. Over all the modes, most of which carry little heat, the phonons' widths are on average 7.0% of their frequencies, and would be 4.6% without four-phonon scattering. Four-phonon collisions make 15% of the scattering of those that carry the heat.", "Half of the heat is carried by phonons below 31 cm⁻¹, and nine tenths below 94, in a spectrum that reaches 152. Half is carried by free paths of over 10 nm, in modes that hold 1.7% of the heat capacity. Half is carried by phonons that are faster than 1.2 km/s, and half by those that live longer than 7.3 ps. These medians follow whichever modes still carry the heat, so more scattering can raise them.", "By frequency, in steps of 20 cm⁻¹ from zero, the shares of the heat are 31, 36, 14, 4, 6, 4 and 5%. By branch, counted from the lowest at each wavevector, the first 6 carry 13, 7, 11, 8, 5 and 9%, and the other 45 together 46%.", "These are the 8 modes with the largest shares of the heat on this mesh of 441 wavevectors, each with its number of equivalent wavevectors, its frequency, speed and lifetime, and their joint share: branch 3 at q = (0, 0, 1/3), ×2, 2 cm⁻¹, 2.2 km/s, 1,800 ps, 5.3%; branch 4 at q = (0, 1/7, 1/3), ×6, 20 cm⁻¹, 1.7 km/s, 12 ps, 1.7%; branch 1 at q = (0, 1/7, 1), ×6, 18 cm⁻¹, 1.6 km/s, 17 ps, 1.7%; branch 4 at q = (1/7, 0, 0), ×6, 20 cm⁻¹, 1.7 km/s, 13 ps, 1.7%; branch 1 at q = (0, 1/7, 4/3), ×6, 18 cm⁻¹, 1.5 km/s, 19 ps, 1.7%; branch 6 at q = (0, 0, 4/3), ×2, 11 cm⁻¹, 1.9 km/s, 81 ps, 1.6%; branch 1 at q = (0, 0, 1/3), ×2, 2 cm⁻¹, 1.6 km/s, 940 ps, 1.6%; branch 2 at q = (0, 0, 1/3), ×2, 2 cm⁻¹, 1.6 km/s, 940 ps, 1.6%. The modes nearest Γ also stand for the longer waves that the mesh misses, so their shares, and those of the lowest frequencies, depend on the mesh.", "It would be 16% higher without four-phonon scattering, the same with one isotope of each element, and 1% lower by relaxation times, which treat every collision as resisting the flow. Tunnelling between modes gives 32% of it, or 0.26 W/(m K), which is left out of the shares of the heat above. Our own correction for the longest sound waves, which phono3py's mesh samples poorly, has taken 38% off the conductivity. In grains of 100 nm, whose walls scatter every phonon, it is 0.69 W/(m K), or 84% as much. That includes 0.21 W/(m K) of tunnelling, which was calculated again with the walls' scattering added to the modes' widths. Of the heat in those grains, tunnelling aside, half is carried below 33 cm⁻¹ and nine tenths below 105, and the lowest three branches carry 27%. Tunnelling isn't calculated again for the mean values without four-phonon scattering and with one isotope of each element, but is held at 0.26 W/(m K).", "By the fitted force constants, the lowest optical mode at Γ is 11 cm⁻¹, moving the atoms mostly perpendicular to c, with 56% of its kinetic energy on Bi (35% on Bi2 and 12% on Bi3), 32% on Te and 11% on Ge; and the lowest mode of the waves that double the cell, at q = (0, 0, 3/2), is 7 cm⁻¹, moving the atoms mostly perpendicular to c, with 49% of its kinetic energy on Bi (40% on Bi2) and 41% on Te (18% on Te1 and 16% on Te4). Under 40 cm⁻¹ the fit can be off by tens of cm⁻¹, and can hide a weak instability. A mode can be low because its atoms are heavy, so these shares needn't show which atom is held most loosely.", "At 300 K its phonons are strongly damped. Heat then also shifts their frequencies, which is left out, and can change the value by a third or more.", "In its harmonic spectrum, by frozen waves, a mode at Γ or on the zone's boundary is too soft, beside the calculation's noise, to be sure of its frequency or that it's real."]}, "run_times": {"this_property": ["Drawing of randomly displaced supercells: 2 s on 4 vCPUs (AMD EPYC).", "r²SCAN+rVV10 single point, 86 runs: from 12 s (68 atoms, 4 k-points) to 68 s (85 atoms, 6 k-points) on 16 vCPUs, summing to 38 min.", "r²SCAN DFPT permittivity and Born charges with their ground state (17 atoms, 100 k-points, 240-point k-mesh for the field's response in a reduced basis): 28 min on 16 vCPUs (Intel Xeon).", "r²SCAN DFPT permittivity and Born charges with their ground state (17 atoms, 361 k-points, further k-points of its own for the field's response): 4.8 min on 16 vCPUs (AMD EPYC).", "phono3py and FourPhonon, phonon Boltzmann transport with three-phonon scattering and randomly sampled four-phonon processes, after a fit of force constants to given forces (17 atoms, 441 three-phonon q-points): 6.2 min on 16 vCPUs (AMD EPYC).", "Together these used 21 vCPU-hours."]}}